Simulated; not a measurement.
{"material": "rutile TiO₂ with 1 Mg for Ti and 1 O vacancy in 8 formula units, in the lowest arrangement found, as a (110) film clamped to the lattice of RuO₂", "wanted": "its permittivity, soft modes and gap, as a capacitor's dielectric", "series": ["rutile TiO₂ with 1 Mg for Ti and 1 O vacancy in 8 formula units, in the lowest arrangement found, as a (hkl) film clamped to the lattice of RuO₂: the film's plane changes", "rutile TiO₂ with 1 Mg for Ti and 1 O vacancy in 8 formula units, in the lowest arrangement found, as a (110) film clamped to the lattice of an electrode: the electrode changes"], "method": "Plane-wave PAW DFT in VASP 6.6.1 (a patched build, r10), at 0 K and without spin, in a neutral periodic cell, Ti₇MgO₁₅. It has a cutoff of 600 eV, mostly the GW potentials, a correction for Pulay stress, and 16 k-points, moved a quarter of a step off Γ. The learned potential PET-MAD relaxed all 5 distinct arrangements of the added and missing atoms, and the film keeps the stress-free cell's. It then searched for distortions from 33 shaken starts, and PBEsol relaxed its lowest minimum. The arrangements had two searches, of which the second and longer favoured symmetric ones, and replaced the first only if PBEsol put it 3 meV per formula unit lower. Each functional relaxed the atoms and the lattice itself, and went on downhill wherever a vibration at Γ was unstable, alone or with a strain, whose stiffness was taken from the learned potential. So only distortions with this cell's period were tried. The film is a bulk cell with no surfaces, which can stretch and shear out of its plane. Its strain is counted from the stress-free cell's lattice in the same functional, with the shear that its dopants' order gives it, and is positive in tension. The electrode gives only its lattice, which is relaxed in that functional without spin. The misfit is between the two crystals' lattices, each averaged to its ideal phase's symmetry. Force constants are by central differences: along all 66 directions in PBEsol, and along the soft and polar ones (14 in r²SCAN+rVV10 and 13 in the LDA) in the others, with PBEsol's between the rest. Optical permittivities and Born charges are by perturbation theory, which VASP doesn't have for meta-GGAs. So each permittivity that is labelled r²SCAN+rVV10 has that functional's structure and forces, but PBEsol's optical part and Born charges on that structure. For fields of 1 MV/cm, the atoms are relaxed at fixed strain under the field's forces on their zero-field Born charges, with the symmetry that the field leaves. Gaps are on a finer mesh through Γ. A hybrid's is for the r²SCAN+rVV10 structure, as PBEsol's gap there plus the hybrid's change from it on a coarse mesh. The dielectric-dependent hybrid is PBE0 with its share of exact exchange set to 1 over PBEsol's mean optical permittivity there.", "definitions": "Permittivities are relative and at fixed strain, for one domain with classical ions at 0 K, and have no part from moving walls, hopping defects or carriers. a, b and c are the conventional axes of the ideal rutile structure, as this cell deforms them. Where it shears them, values along a, b and c are along the three perpendicular directions that lie nearest to them. A mean is a third of the trace. A numerical range is for every force constant being 0.1 eV/Å² stiffer or softer, and a permittivity is given as over a value where a direction that carries a dipole is too flat to resolve. The permittivity between two fields is the change in electric displacement over the change in field, each applied to the relaxed cell. An axis's soft mode is the lowest transverse vibration that gives at least a tenth of the ions' permittivity along it, or else the one that gives most. Where several give about a tenth, a slight change in the forces can change which that is. Even with no strain, a film's plane can split equal vibrations, and so their share. A negative frequency is an imaginary one. A polar distortion is one that allows a polarisation which the ions on their ideal sites wouldn't, and may be only a dopant's off-centring. Shifts are from the nearest ideal sites, less the anions' mean shift. Their polarisation has no part from the electrons, and includes that of the atoms that move around a dopant or vacancy, which isn't ferroelectricity. Space groups hold within 0.012 Å, and coordinations are Hoppe's effective ones. A cell's framework is the bonds of the cations on Ti's sites, up to 1.3 times each one's mean length. The cell counts as its phase while it keeps most of the ideal framework's bonds, gains few others, and keeps roughly its shape, so it may be tilted, distorted, or rebuilt around a dopant.", "known_errors": ["Against measurements, where the first method is judged by marks that were set beforehand. In these checks alone, a cell with any polar distortion counts as having a 1/ε of 0, since none of the measured crystals is ferroelectric.", "1/ε of rutile, anatase, SnO₂ and GeO₂ at room temperature, in r²SCAN+rVV10, PBEsol and the LDA: 7 values are off by a mean 27%, 31% and 21%, or with signs −23%, −31% and −19% (mark 20%). That misses.", "1/ε of rutile, titanates and BaZrO₃ under 50 K, in r²SCAN+rVV10, PBEsol and the LDA: 6 values are off by a mean 32%, 49% and 31%, or with signs −27%, −49% and −2.7% (mark 20%). That misses.", "1/ε between undoped oxides or their axes, in r²SCAN+rVV10, PBEsol and the LDA: 20 changes are off by 23%, 24% and 26% of their mean size (mark 50%); the sign is right in 20, 20 and 20 of 20 (mark 80%). That passes. Scored again afterwards, with each polar cell's own permittivity: 20 changes are off by 24%, 26% and 26% of their mean size; the sign is right in 20, 19 and 20 of 20.", "1/ε with doping or alloying, in rutile, perovskites and MgO, where Al in rutile has only a sign, in r²SCAN+rVV10, PBEsol and the LDA: 7 changes are off by 132%, 122% and 136% of their mean size (mark 50%); the sign is right in 8, 5 and 7 of 10 (mark 80%). That misses. Scored again afterwards, with each polar cell's own permittivity: 7 changes are off by 62%, 72% and 63% of their mean size; the sign is right in 8, 6 and 7 of 10.", "Anatase's soft mode under strain, with no measurement on strained rutile, in r²SCAN+rVV10, PBEsol and the LDA: 3 changes are off by 113%, 121% and 62% of their mean size (mark 50%); the sign is right in 3, 3 and 3 of 3 (mark 100%). That misses.", "SrTiO₃'s permittivity between ±1 MV/cm at room temperature, from a fit that is probably extrapolated, and which of two directions in rutile a field lowers more, in r²SCAN+rVV10, PBEsol and the LDA: 1 value is off by 39%, 54% and 17%, or with signs 39%, 54% and 17% (mark 30%); the sign is right in 1, 1 and 1 of 1 (mark 100%). That misses.", "Undoped oxides' soft modes at room temperature, in r²SCAN+rVV10, PBEsol and the LDA: 11 values are off by a mean 17%, 27% and 15%, or with signs −14%, −27% and −9% (mark 15%). That misses.", "Lattice constants from rutile to RuO₂, IrO₂ and SnO₂, in r²SCAN+rVV10, PBEsol and the LDA: 6 changes are off by 10%, 17% and 16% of their mean size (mark 20%); the sign is right in 6, 6 and 6 of 6 (mark 100%). That passes.", "Undoped oxides' lattice constants at room temperature, in r²SCAN+rVV10, PBEsol and the LDA: 12 values are off by a mean 0.2%, 0.3% and 1.2%, or with signs −0.2%, −0.3% and −1.2% (mark 0.5%). That passes.", "Undoped oxides' optical permittivity, which for the first method is PBEsol's on its structure, in r²SCAN+rVV10, PBEsol and the LDA: 7 values are off by a mean 15%, 16% and 15%, or with signs 15%, 16% and 15% (mark 10%). That misses.", "Undoped oxides' gaps, mostly optical ones, in HSE06, the dielectric-dependent hybrid, r²SCAN+rVV10, PBEsol and the LDA: 18 values are off by a mean 8%, 6%, 29%, 42% and 40%, or with signs −2.6%, 3.0%, −29%, −42% and −40% (mark 10%); 11 changes are off by 38%, 20%, 38%, 48% and 43% of their mean size (mark 50%); the sign is right in 10, 11, 10, 9 and 10 of 11 (mark 80%). That passes.", "Undoped rutile TiO₂ is much too soft here. Its permittivity in r²SCAN+rVV10 is about 270 along a and 440 along c, against a measured 90 and 167 at room temperature, and 115 and 251 at 4 K (Samara and Peercy). So it probably turns polar too readily with strain or dopants. In PBEsol even the stress-free crystal distorts, by its vibration at (½, ½, ¼), which the real one doesn't.", "A ferroelectric cell's permittivity is that of one frozen domain. So a dopant or strain that makes it more polar can lower it here, and yet raise it at room temperature, by bringing the Curie point nearer. No such permittivity has a check against measurements.", "A finer k-mesh moved a soft mode's force constant by up to 0.1 eV/Å² in rutile, anatase and SrTiO₃, which is about 3% of a permittivity of 100, and 30% of one of 1,000. Equivalent axes can differ by as much. Four cases were repeated whole on finer meshes, which moved their gaps by under 1%.", "In the first 63 repeats in Quantum ESPRESSO, with other potentials, PBEsol's 1/ε differed by a median 3%. Soft crystals differed more: KTaO₃'s permittivity was about 330 here and 2,500 there, and BaO's 109 and 75.", "A doped cell is one arrangement, and not an average over them. So the arrangement, and the cell's shape, can decide the sign of a change, and of a trend with the share.", "The learned potential slightly favours polar forms. Of the first 135 cells that were searched again from another seed, two ended lower, by 1 and 4 meV per formula unit. "], "doubts": ["Some of these results are doubtful; see the notes after them."], "static_permittivity_normal_to_the_film": {"r²SCAN+rVV10": 96.6, "PBEsol": 101, "LDA": 82.0}, "static_permittivity_along_a_b_c": {"r²SCAN+rVV10": [97.5, 91.6, 190], "PBEsol": [84.6, 83.4, 218], "LDA": [76.5, 77.1, 144]}, "mean_static_permittivity": {"r²SCAN+rVV10": 126, "PBEsol": 129, "LDA": 99.1}, "principal_static_permittivities": {"r²SCAN+rVV10": [66.9, 93.4, 218], "PBEsol": [53.3, 94.5, 238], "LDA": [58.6, 80.7, 158]}, "optical_permittivity_along_a_b_c": {"PBEsol on the r²SCAN+rVV10 structure": [6.23, 6.27, 6.79], "PBEsol": [6.13, 6.22, 6.74], "LDA": [6.25, 6.32, 6.84]}, "normal to the film": {"static_permittivity's_numerical_range": {"r²SCAN+rVV10": [91.5, 104], "PBEsol": [95.0, 108], "LDA": [78.5, 86.1]}, "permittivity_between_fields_of_±1_MV_per_cm": {"r²SCAN+rVV10": 101, "PBEsol": 108, "LDA": 81.4}, "polarisation_gained_in_each_field_uC_per_cm2": {"r²SCAN+rVV10": [10.59, 7.16], "PBEsol": [11.44, 7.44], "LDA": [7.75, 6.49]}, "energy_stored_in_each_field_J_per_cm3": {"r²SCAN+rVV10": [5.6, 3.39], "PBEsol": [6.12, 3.5], "LDA": [3.94, 3.13]}}, "soft_mode_along_a_b_c_per_cm": {"r²SCAN+rVV10": [29, 29, 29], "PBEsol": [46, 94, 46], "LDA": [44, 44, 44]}, "its_share_of_the_ions'_permittivity": {"r²SCAN+rVV10": [0.31, 0.21, 0.34], "PBEsol": [0.21, 0.36, 0.58], "LDA": [0.2, 0.15, 0.31]}, "the_cell's_lowest_and_highest_optical_vibration_per_cm": {"PBEsol": [46, 845]}, "gap_eV": {"r²SCAN+rVV10": 2.52, "PBEsol": 2.17, "LDA": 2.15, "HSE06": 3.72, "dielectric-dependent hybrid": 3.57}, "dielectric-dependent_hybrid's_share_of_exact_exchange": 0.155, "space_group": {"r²SCAN+rVV10": "P1, with a polar distortion", "PBEsol": "P1, with a polar distortion", "LDA": "P1, with a polar distortion"}, "a_b_c_A": {"r²SCAN+rVV10": [4.503, 4.507, 3.106], "PBEsol": [4.51, 4.515, 3.094], "LDA": [4.469, 4.473, 3.078]}, "angles_deg": {"r²SCAN+rVV10": [89.9, 89.9, 87.6], "PBEsol": [89.8, 89.8, 87.3], "LDA": [89.9, 89.9, 87.5]}, "volume_per_formula_unit_A3": {"r²SCAN+rVV10": 31.49, "PBEsol": 31.46, "LDA": 30.73}, "mean_polar_shift_of_Ti_along_a_b_c_A": {"r²SCAN+rVV10": [-0.003, 0.003, -0.13], "PBEsol": [-0.008, 0.005, -0.137], "LDA": [-0.002, 0.008, -0.126]}, "polarisation_of_the_ions'_shifts_by_formal_charges_uC_per_cm2": {"r²SCAN+rVV10": 21.4, "PBEsol": 22.9, "LDA": 21.1}, "saddles_that_it_left": {"PBEsol": ["Cm, with a vibration of 31i per cm, for a gain of 0.07 meV per formula unit"]}, "as_a_film": {"normal_along_a_b_c": [0.71, 0.71, 0.0], "electrode's_a_c_A": {"r²SCAN+rVV10": [4.466, 3.106], "PBEsol": [4.466, 3.094], "LDA": [4.43, 3.077]}, "strain_of_a_c_that_sets_the_plane_percent": {"r²SCAN+rVV10": [-2.88, 4.16], "PBEsol": [-3.11, 4.05], "LDA": [-2.95, 4.24]}, "mean_stress_in_the_plane_GPa": {"r²SCAN+rVV10": 1.0, "PBEsol": 0.0, "LDA": 1.0}, "energy_over_the_stress-free_cell_meV_per_formula_unit": {"r²SCAN+rVV10": 59.5, "PBEsol": 56.3, "LDA": 60.4}}, "what_explains_them_in_r²SCAN+rVV10": {"by_element": {"Mg": {"mean_bond_A": 1.981, "shortest_bond_A": 1.927, "coordination": 4.8, "largest_shift_A": 0.19, "mean_PBEsol_born_charge_along_a_b_c_e": [2.36, 2.38, 2.33]}, "Ti": {"mean_bond_A": 1.93, "shortest_bond_A": 1.763, "coordination": 5.3, "largest_shift_A": 0.4, "mean_PBEsol_born_charge_along_a_b_c_e": [5.65, 5.7, 6.28]}, "O": {"largest_shift_A": 0.2, "mean_PBEsol_born_charge_along_a_b_c_e": [-2.79, -2.82, -3.09]}}, "framework's_bonds": {"ideal": 45, "lost": 0, "new": 0}, "cations_on_the_sites_beside_each_anion_vacancy": ["Mg Ti Ti"], "valence_edge": {"over_the_mean_potential_at_the_oxygen_cores_eV": 122.63, "elements'_shares": {"O": 0.99}}, "conduction_edge": {"over_the_mean_potential_at_the_oxygen_cores_eV": 125.15, "elements'_shares": {"Ti": 0.92, "O": 0.08}}}, "changes": {"from": "rutile TiO₂ with 1 Mg for Ti and 1 O vacancy in 8 formula units, in the lowest arrangement found, as a (110) film at 0% biaxial strain", "1000 over the static permittivity normal to the film": {"r²SCAN+rVV10": -4.2, "PBEsol": -3.4, "LDA": -3.2, "methods_agree_on_the_sign": "yes"}, "1000 over the mean static permittivity": {"r²SCAN+rVV10": -4.8, "PBEsol": -1.7, "LDA": -4.1, "methods_agree_on_the_sign": "yes"}, "the permittivity between fields of ±1 MV/cm normal to the film": {"r²SCAN+rVV10": 26.8, "PBEsol": 26.1, "LDA": 16.2, "methods_agree_on_the_sign": "yes"}, "the gap, in eV": {"r²SCAN+rVV10": -0.06, "PBEsol": -0.04, "LDA": -0.04, "HSE06": -0.06, "dielectric-dependent hybrid": -0.08, "methods_agree_on_the_sign": "yes"}}, "r²SCAN+rVV10_structure": {"cell_A": [[4.596, 4.603, 0.014], [4.409, -4.409, 0.0], [-4.505, -0.1, -6.22]], "fractional_positions": {"Mg": "0.3429 0.8602 0.7219", "Ti": "0.1204 0.6306 0.2637; 0.8952 0.3905 0.7822; 0.2427 0.2532 0.5176; 0.6253 0.1507 0.2993; 0.0645 0.0027 0.0044; 0.7379 0.7473 0.4988; 0.4992 0.5013 0.9925", "O": "0.3766 0.1806 0.7478; 0.3771 0.5658 0.7477; 0.0272 0.7366 0.4726; 0.4385 0.7375 0.4743; 0.1115 0.3087 0.2321; 0.1131 0.9261 0.2351; 0.1968 0.4989 0.9953; 0.8756 0.0684 0.7540; 0.8748 0.6855 0.7533; 0.5505 0.2553 0.5105; 0.9448 0.2539 0.5080; 0.6257 0.4191 0.2423; 0.3383 0.0047 0.0095; 0.6258 0.8233 0.2407; 0.8008 0.4988 0.9961"}}, "notes_on_the_results": {"doubts": ["The dopants have one of several orientations to the film, the same at every strain. In the stress-free cell, PBEsol's permittivity is 75.4 normal to this plane, and 75.4 to 99.3 over the planes that are equivalent without dopants or distortions.", "Since the film keeps the shear of its dopants' order, lengths in its plane differ by up to 1.3% in r²SCAN+rVV10 from those of an unsheared film on that electrode, whose permittivity could differ by tens of percent.", "In r²SCAN+rVV10, PBEsol and the LDA the cell is polar, so its permittivity may be a frozen ferroelectric's, and far from that at room temperature."]}, "run_times": ["a search with the learned potential PET-MAD, 3 runs (12 to 23 atoms): 31 to 77 s each on 16 vCPUs (AMD EPYC, Intel Xeon).", "a search with the learned potential PET-MAD (23 atoms): 130 s on 32 vCPUs (AMD EPYC).", "PBEsol relaxation in VASP, 8 runs (12 to 23 atoms): 210 to 445 s each on 16 vCPUs (AMD EPYC).", "PBEsol forces on displaced atoms in VASP, 22 runs (23 atoms): 630 to 1,311 s each on 16 vCPUs (AMD EPYC, Intel Xeon).", "r²SCAN+rVV10 relaxation in VASP, 4 runs (12 to 23 atoms): 645 to 1,300 s each on 16 vCPUs (AMD EPYC, Intel Xeon).", "PBEsol permittivity and Born charges by perturbation theory in VASP, 3 runs (23 atoms): 803 to 821 s each on 16 vCPUs (AMD EPYC, Intel Xeon).", "r²SCAN+rVV10 forces on displaced atoms in VASP, 12 runs (23 atoms): 624 to 1,053 s each on 16 vCPUs (AMD EPYC, Intel Xeon).", "r²SCAN+rVV10 relaxation under constant forces in VASP, 4 runs (23 atoms): 744 to 1,654 s each on 16 vCPUs (AMD EPYC, Intel Xeon).", "r²SCAN+rVV10 levels on a fine mesh in VASP (23 atoms): 338 s on 16 vCPUs (Intel Xeon).", "PBEsol relaxation under constant forces in VASP, 2 runs (23 atoms): 299 to 478 s each on 16 vCPUs (AMD EPYC).", "PBEsol levels on a fine mesh in VASP, 3 runs (23 atoms): 179 to 324 s each on 16 vCPUs (AMD EPYC).", "LDA relaxation in VASP, 3 runs (12 to 23 atoms): 441 to 546 s each on 16 vCPUs (AMD EPYC).", "LDA forces on displaced atoms in VASP, 4 runs (23 atoms): 150 to 1,358 s each on 16 vCPUs (AMD EPYC).", "LDA permittivity and Born charges by perturbation theory in VASP (23 atoms): 1,060 s on 16 vCPUs (AMD EPYC).", "LDA relaxation under constant forces in VASP, 2 runs (23 atoms): 254 to 421 s each on 16 vCPUs (AMD EPYC, Intel Xeon).", "LDA levels on a fine mesh in VASP (23 atoms): 258 s on 16 vCPUs (AMD EPYC).", "HSE06 single point in VASP, 2 runs (23 atoms): 557 to 632 s each on 32 vCPUs (AMD EPYC).", "dielectric-dependent hybrid single point in VASP (23 atoms): 580 s on 32 vCPUs (AMD EPYC)."]}